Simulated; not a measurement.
{"formula": "Bi(SO3)F", "space_group": "P2_1/m", "property": "infrared spectrum", "method": {"name": "r²SCAN, from the harmonic vibrations at Γ and the Born charges", "program": "dft", "known_error": "In our tests of r²SCAN on 200 measured infrared and Raman lines of 41 crystals, half of the frequencies were within 1.6% and nine in ten within 7%, soft ones worst, but no intensity was compared with a measurement."}, "notes": ["By symmetry, the optical modes are 11Ag + 7Bg, seen in Raman spectra alone; and 6Au + 9Bu, seen in infrared spectra alone.", "Only a few kinds of bond are examined in naming a mode's motion, so it may also stretch others.", "The lines are at their harmonic, transverse frequencies. Stability away from Γ wasn't calculated. Intensities are areas, averaged over directions and for a mole of the formula as it's written. A relative one has the largest as 100, and is null where symmetry forbids the line. Brackets give the direction of the field that is absorbed. Only the main shares of the kinetic energy are given.", "The values leave out spin–orbit coupling.", "The remaining notes are on the crystal's structure and ground state.", "With spin–orbit coupling a gap in r²SCAN is usually too narrow, so it needn't be nearer the real one than the gap without."], "caution": "Some of these results are doubtful; see the notes after them.", "values": {"infrared_active_lines": 15, "strongest_line_cm-1": 771, "its_intensity_km_per_mol": 1650, "total_intensity_km_per_mol": 5614, "highest_polar_longitudinal_frequency_cm-1": 1040, "lines": [{"frequency_cm-1": 35, "symmetry": "Au (∥ b)", "relative_intensity": 0, "raman_active": false, "kinetic_energy": "O 67%, F 30%", "motion": "turns SO₃ groups"}, {"frequency_cm-1": 43, "symmetry": "Ag", "relative_intensity": null, "raman_active": true, "kinetic_energy": "Bi 74%"}, {"frequency_cm-1": 49, "symmetry": "Bg", "relative_intensity": null, "raman_active": true, "kinetic_energy": "O 69%, Bi 26%", "motion": "turns SO₃ groups"}, {"frequency_cm-1": 56, "symmetry": "Ag", "relative_intensity": null, "raman_active": true, "kinetic_energy": "Bi 77%"}, {"frequency_cm-1": 73, "symmetry": "Bg", "relative_intensity": null, "raman_active": true, "kinetic_energy": "Bi 40%, F 31%, O 29%"}, {"frequency_cm-1": 91, "symmetry": "Ag", "relative_intensity": null, "raman_active": true, "kinetic_energy": "O 46%, S 28%, Bi 25%", "motion": "shifts SO₃ groups"}, {"frequency_cm-1": 107, "symmetry": "Bg", "relative_intensity": null, "raman_active": true, "kinetic_energy": "O 60%, S 38%", "motion": "shifts SO₃ groups"}, {"frequency_cm-1": 108, "symmetry": "Bu (⊥ b)", "relative_intensity": 1, "raman_active": false, "kinetic_energy": "O 45%, S 29%, Bi 22%", "motion": "shifts SO₃ groups"}, {"frequency_cm-1": 113, "symmetry": "Au (∥ b)", "relative_intensity": 18, "raman_active": false, "kinetic_energy": "O 44%, S 30%, Bi 16%", "motion": "shifts SO₃ groups"}, {"frequency_cm-1": 129, "symmetry": "Bg", "relative_intensity": null, "raman_active": true, "kinetic_energy": "F 64%, Bi 30%"}, {"frequency_cm-1": 130, "symmetry": "Bu (⊥ b)", "relative_intensity": 2, "raman_active": false, "kinetic_energy": "F 42%, O 34%, S 21%"}, {"frequency_cm-1": 133, "symmetry": "Au (∥ b)", "relative_intensity": 14, "raman_active": false, "kinetic_energy": "F 53%, O 32%, Bi 15%"}, {"frequency_cm-1": 139, "symmetry": "Ag", "relative_intensity": null, "raman_active": true, "kinetic_energy": "F 73%"}, {"frequency_cm-1": 144, "symmetry": "Bu (⊥ b)", "relative_intensity": 31, "raman_active": false, "kinetic_energy": "F 35%, O 28%, Bi 28%"}, {"frequency_cm-1": 155, "symmetry": "Ag", "relative_intensity": null, "raman_active": true, "kinetic_energy": "O 58%, S 38%", "motion": "shifts SO₃ groups"}, {"frequency_cm-1": 188, "symmetry": "Au (∥ b)", "relative_intensity": 4, "raman_active": false, "kinetic_energy": "O 99%", "motion": "turns SO₃ groups"}, {"frequency_cm-1": 195, "symmetry": "Bu (⊥ b)", "relative_intensity": 7, "raman_active": false, "kinetic_energy": "O 76%, F 21%", "motion": "turns SO₃ groups"}, {"frequency_cm-1": 212, "symmetry": "Ag", "relative_intensity": null, "raman_active": true, "kinetic_energy": "O 80%, F 15%"}, {"frequency_cm-1": 235, "symmetry": "Bg", "relative_intensity": null, "raman_active": true, "kinetic_energy": "O 93%", "motion": "turns SO₃ groups"}, {"frequency_cm-1": 267, "symmetry": "Ag", "relative_intensity": null, "raman_active": true, "kinetic_energy": "F 87%", "motion": "stretches Bi–F"}, {"frequency_cm-1": 268, "symmetry": "Bu (⊥ b)", "relative_intensity": 39, "raman_active": false, "kinetic_energy": "F 85%", "motion": "stretches Bi–F"}, {"frequency_cm-1": 408, "symmetry": "Au (∥ b)", "relative_intensity": 0, "raman_active": false, "kinetic_energy": "O 85%", "motion": "bends SO₃ groups"}, {"frequency_cm-1": 432, "symmetry": "Bg", "relative_intensity": null, "raman_active": true, "kinetic_energy": "O 88%", "motion": "bends SO₃ groups"}, {"frequency_cm-1": 533, "symmetry": "Ag", "relative_intensity": null, "raman_active": true, "kinetic_energy": "O 82%, S 17%", "motion": "bends SO₃ groups"}, {"frequency_cm-1": 540, "symmetry": "Bu (⊥ b)", "relative_intensity": 4, "raman_active": false, "kinetic_energy": "O 78%, S 21%", "motion": "bends SO₃ groups"}, {"frequency_cm-1": 617, "symmetry": "Ag", "relative_intensity": null, "raman_active": true, "kinetic_energy": "O 61%, S 39%", "motion": "bends SO₃ groups"}, {"frequency_cm-1": 620, "symmetry": "Bu (⊥ b)", "relative_intensity": 13, "raman_active": false, "kinetic_energy": "O 62%, S 38%", "motion": "bends SO₃ groups"}, {"frequency_cm-1": 771, "symmetry": "Au (∥ b)", "relative_intensity": 100, "raman_active": false, "kinetic_energy": "O 56%, S 43%", "motion": "stretches S–O antisymmetrically"}, {"frequency_cm-1": 788, "symmetry": "Bg", "relative_intensity": null, "raman_active": true, "kinetic_energy": "O 57%, S 43%", "motion": "stretches S–O antisymmetrically"}, {"frequency_cm-1": 885, "symmetry": "Ag", "relative_intensity": null, "raman_active": true, "kinetic_energy": "O 61%, S 38%", "motion": "stretches S–O antisymmetrically"}, {"frequency_cm-1": 896, "symmetry": "Bu (⊥ b)", "relative_intensity": 94, "raman_active": false, "kinetic_energy": "O 64%, S 36%", "motion": "stretches S–O antisymmetrically"}, {"frequency_cm-1": 956, "symmetry": "Bu (⊥ b)", "relative_intensity": 13, "raman_active": false, "kinetic_energy": "O 77%, S 23%", "motion": "stretches S–O symmetrically"}, {"frequency_cm-1": 964, "symmetry": "Ag", "relative_intensity": null, "raman_active": true, "kinetic_energy": "O 79%, S 21%", "motion": "stretches S–O symmetrically"}]}, "structure": {"cell": {"a": 4.555, "b": 7.05, "c": 6.488, "beta": 89.46}, "sites": [["Bi", "2e", 0.0908, 0.25, 0.1566], ["S", "2e", 0.8598, 0.25, 0.6674], ["O", "2e", 0.1033, 0.25, 0.5039], ["O", "4f", 0.0569, 0.5838, 0.1866], ["F", "2e", 0.6208, 0.25, 0.1953]], "relaxed_in": "r²SCAN", "starting_structure": "a calculated one, made by putting other elements into a structure from the Materials Project or the Crystallography Open Database and relaxing it with the learned potential PET-OMat"}, "ground_state": {"method": "r²SCAN", "program": "dft", "energy_above_hull_meV_per_atom": 105, "magnetic_order": "none"}, "notes_on_the_results": {"notes": ["The second strongest line, at 896 cm⁻¹, is 94% as strong as the strongest, so a small error could make them change places.", "The Born charges, as means over directions and each element's atoms, are 4.86 for Bi, 2.87 for S, −2.06 for O and −1.54 for F. A line's dipole needn't follow from the mean Born charges, since their principal values run from 1.18 to 4.17 for S, from −4.17 to −0.52 for O and from −3.40 to −0.55 for F.", "The remaining notes are on the crystal's structure and ground state.", "Without spin–orbit coupling, a wide gap in r²SCAN of an oxide of Bi is typically within about 10% of the measured edge of absorption."]}, "run_times": {"this_property": ["r²SCAN DFPT Γ-point phonons, permittivity and Born charges with their ground state (12 atoms, 48 k-points, further k-points of its own for the field's response): 35 s on 16 vCPUs (Intel Xeon)."]}}